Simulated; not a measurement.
{"formula": "Ba2CaCu2HgO6", "space_group": "P4/mmm", "property": "lattice thermal conductivity", "of": {"temperature_K": 600}, "method": {"name": "the phonons' Boltzmann equation with three-phonon, four-phonon and isotope scattering but none by spins, and wave-like tunnelling between branches, on forces from r²SCAN", "program": "The DFT code, phono3py 4.13 and FourPhonon 1.3, with our own scripts for the force constants", "known_error": "In our tests near 300 K, some in PBEsol, crystals that were too anharmonic for this method or had imaginary modes came out at 0.3 to 4 times the measured value."}, "notes": ["The crystal is taken as perfectly ordered, and any mixing of its elements on one kind of site, as in a solid solution, would usually lower the conductivity, and greatly if their masses differ widely.", "The forces are those of the antiferromagnetic state that was calculated, at 0 K. Heat that the spins carry is left out, and so is their scattering of phonons. That scattering would lower the lattice's part, above all where the spins are disordered. In our test at 300 K, MnF₂, MnO and MnTe, and NiO and Fe₂O₃ with a U, came out at 0.7 to 1.4 times their measured conductivities, but Cr₂O₃ at 3.4 times.", "An element's sites are numbered in the order in which the structure lists them.", "Wavevectors q are in the reciprocal axes of the conventional cell.", "The values leave out spin–orbit coupling.", "The remaining notes are on the crystal's structure and ground state.", "r²SCAN can choose the wrong magnetic order, or give one to a crystal that really has none."], "caution": "Some of these results are doubtful; see the notes after them.", "structure": {"cell": {"a": 3.863, "c": 12.823}, "sites": [["Ba", "2g", 0, 0, 0.2706], ["Ca", "1a", 0, 0, 0], ["Cu", "2h", 0.5, 0.5, 0.1169], ["Hg", "1d", 0.5, 0.5, 0.5], ["O", "2h", 0.5, 0.5, 0.346], ["O", "4i", 0, 0.5, 0.1214]], "relaxed_in": "r²SCAN", "starting_structure": "a calculated one from the Materials Project"}, "values": {"conductivity_W_per_m_K": null}, "ground_state": {"method": "r²SCAN", "program": "dft", "energy_above_hull_meV_per_atom": 0, "magnetic_order": "antiferromagnetic"}, "notes_on_the_results": {"notes": ["The conductivity isn't settled, since in displacements as large as thermal motion's at 600 K the cubic forces are 31.6% of the harmonic ones, and we trust force constants of the lattice at rest only up to 30%. Its phonons' widths are on average 7.9% of their frequencies. The fitted force constants give no imaginary phonon.", "The solution itself came to 1.78 W/(m K), as a mean over directions. That and the figures below may be far off, and count as no values. In our tests, crystals that were too anharmonic mostly came out at 0.4 to 0.9 times their measured conductivities, but CuI at 4 times. The force constants were fitted to the forces in 40 randomly displaced supercells, with Born charges found by perturbation theory with PBEsol+U, on the crystal as relaxed in that, with a U of 7 eV on Cu.", "By direction, the solution came to 2.02 W/(m K) in the plane of a and b, and 1.29 along c.", "The heat capacity is 2.49 MJ/(m³ K). In displacements as large as classical thermal motion's, the cubic forces are 32% of the harmonic ones. The strongest bonds set that figure, which says little of a loosely held atom. Over all the modes, most of which carry little heat, the phonons' widths are on average 7.9% of their frequencies. Four-phonon collisions make 16% of the scattering of those that carry the heat.", "Half of the heat is carried by phonons below 75 cm⁻¹, and nine tenths below 331, in a spectrum that reaches 660. Half is carried by free paths of over 3.2 nm, in modes that hold 3.0% of the heat capacity. Half is carried by phonons that are faster than 2.3 km/s, and half by those that live longer than 1.7 ps. These medians follow whichever modes still carry the heat, so more scattering can raise them.", "By frequency, in steps of 50 cm⁻¹ from zero, the shares of the heat are 43, 15, 7, 11, 7, 4, 3, 1, 1 and 3%, with 4% above 500. By branch, counted from the lowest at each wavevector, the first 6 carry 17, 11, 12, 5, 6 and 3%, and the other 30 together 45%.", "These are the 8 modes with the largest shares of the heat on this mesh of 845 wavevectors, each with its number of equivalent wavevectors, its frequency, speed and lifetime, and their joint share: branch 3 at q = (0, 0, 1/5), ×2, 22 cm⁻¹, 4.3 km/s, 50 ps, 4.7%; branch 1 at q = (1/13, 0, 1/5), ×8, 21 cm⁻¹, 2.6 km/s, 30 ps, 4.7%; branch 2 at q = (1/13, 0, 1/5), ×8, 22 cm⁻¹, 2.7 km/s, 17 ps, 2.8%; branch 1 at q = (1/13, 0, 0), ×4, 12 cm⁻¹, 2.0 km/s, 44 ps, 2.6%; branch 2 at q = (1/13, 0, 0), ×4, 21 cm⁻¹, 2.7 km/s, 19 ps, 2.1%; branch 4 at q = (1/13, 0, 2/5), ×8, 43 cm⁻¹, 4.2 km/s, 6.9 ps, 1.9%; branch 3 at q = (1/13, 0, 1/5), ×8, 35 cm⁻¹, 3.4 km/s, 7.2 ps, 1.9%; branch 3 at q = (1/13, 0, 0), ×4, 31 cm⁻¹, 3.4 km/s, 10 ps, 1.8%. The modes nearest Γ also stand for the longer waves that the mesh misses, so their shares, and those of the lowest frequencies, depend on the mesh. The four-phonon rates are sampled at random, so the lifetime and share of a mode that is scattered mostly that way can be far off.", "It would be 19% higher without four-phonon scattering, the same with one isotope of each element, and 1% lower by relaxation times, which treat every collision as resisting the flow. Tunnelling between modes gives 20% of it, or 0.36 W/(m K), which is left out of the shares of the heat above. Our own correction for the longest sound waves, which phono3py's mesh samples poorly, gives 8% of the conductivity. In grains of 100 nm, whose walls scatter every phonon, it is 1.54 W/(m K), or 87% as much. That includes 0.36 W/(m K) of tunnelling, which was calculated again with the walls' scattering added to the modes' widths. Of the heat in those grains, tunnelling aside, half is carried below 100 cm⁻¹ and nine tenths below 409, and the lowest three branches carry 30%. With tunnelling, the conductivity within such a grain is 1.86 W/(m K) along a, 1.86 along b and 0.90 along c. Tunnelling isn't calculated again for the mean values without four-phonon scattering and with one isotope of each element, but is held at 0.36 W/(m K).", "By the fitted force constants, the lowest optical mode at Γ is 48 cm⁻¹, moving the atoms mostly perpendicular to c, with 75% of its kinetic energy on Ba, 14% on O and 11% on Cu; and the lowest mode of the waves that double the cell, at Z, is 16 cm⁻¹, moving the atoms mostly perpendicular to c, with 50% of its kinetic energy on Ba, 25% on Cu and 18% on O (12% on O2). Under 40 cm⁻¹ the fit can be off by tens of cm⁻¹, and can hide a weak instability. A mode can be low because its atoms are heavy, so these shares needn't show which atom is held most loosely.", "At 600 K its phonons are strongly damped. Heat then also shifts their frequencies, which is left out, and can change the value by a third or more.", "In its harmonic spectrum, by frozen waves, a mode at Γ or on the zone's boundary is too soft, beside the calculation's noise, to be sure of its frequency or that it's real.", "The remaining notes are on the crystal's structure and ground state.", "Without a U, the gap in r²SCAN of a compound with moments on an open d shell can be several times too narrow."]}, "run_times": {"this_property": ["Drawing of randomly displaced supercells: 1 s on 4 vCPUs (AMD EPYC).", "r²SCAN single point, 44 runs (spin-polarised): from 62 s (72 atoms, 16 k-points) to 5.8 min (120 atoms, 3×3×3 k-mesh) on 16 vCPUs (AMD EPYC), summing to 1.9 h.", "PBEsol+U single point, 6 runs (24 atoms, spin-polarised): from 11 s (16 k-points, light settings) to 49 s (128 k-points) on 4 vCPUs (AMD EPYC), summing to 2.4 min.", "PBEsol+U search for the lowest filling of the orbitals, 2 runs (24 atoms, 8 k-points, spin-polarised, light settings): 13 s to 3.0 min each on 4 vCPUs (AMD EPYC).", "PBEsol+U relaxation (24 atoms, 64 k-points, spin-polarised, 5 steps): 21 s on 16 vCPUs (AMD EPYC).", "PBEsol+U single point with band energies, 3 runs (24 atoms, 100 k-points, spin-polarised): from 13 s (bands at 7 k-points) to 27 s (bands at 60 k-points) on 16 vCPUs (AMD EPYC), summing to 59 s.", "PBEsol+U DFPT permittivity and Born charges with their ground state (24 atoms, 64 k-points, 216-point k-mesh for the density and further k-points of its own for the field's response, spin-polarised): 80 s on 32 vCPUs (AMD EPYC).", "phono3py and FourPhonon, phonon Boltzmann transport with three-phonon scattering and randomly sampled four-phonon processes, after a fit of force constants to given forces (12 atoms, 845 three-phonon q-points): 3.3 min on 16 vCPUs (AMD EPYC).", "Together these used 33 vCPU-hours."]}}